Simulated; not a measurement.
{"formula": "Ac4CoCl5", "space_group": "Immm", "property": "magnetic ground state among collinear orders", "method": {"name": "r²SCAN+rVV10", "program": "dft", "known_error": "On oxides and halides that come out as metals without a U in our tests, it told rightly whether a magnet has a net moment or is an antiferromagnet in 25 of 44, and gave moments to 32 of 38 that have no magnetic order."}, "notes": ["The moments are spins alone, and a site's is that within a sphere whose radius is about 0.4 of its atom's shortest bond.", "A label such as Ac2 counts that element's sites, in the structure's order.", "Plain r²SCAN's moments in the antiferromagnetic metals that we tested were about right where the measured ones are large, but 1 to 2 μB too high where those are about 2 μB or less. Plain r²SCAN also gives moments, small or large, to many metals that have no magnetic order.", "Without a U, r²SCAN+rVV10 can turn an insulating oxide or halide with moments into a metal.", "r²SCAN puts the magnetic metals Cr, Fe and Co too low in energy beside many of their compounds, so this crystal's energy above the hull may be too high."], "caution": "Some of these results are doubtful; see the notes after them.", "values": {"magnetic_order": "antiferromagnetic", "kind_of_order_is_decided_in_this_method": true, "net_moment_μB_per_formula_unit": 0.0, "site_moments_μB": {"Ac2": [0.11, -0.11], "Co": [1.01, -1.01]}, "with_spin_orbit": {"sizes_of_spin_moments_μB": {"Co": 1.0}}, "without_it_on_the_same_k_points": {"sizes_of_spin_moments_μB": {"Co": 1.01}}, "list_of_orders": [{"order": "the ground state's order (spins opposed in all of the Co–Co pairs at 4.21 Å and all at 8.56 Å)", "energy_meV_per_magnetic_atom": -125}, {"order": "spins opposed in all of the Co–Co pairs at 4.21 Å and none at 8.56 Å", "energy_meV_per_magnetic_atom": -108}, {"order": "parallel spins (0.2 μB on Co)", "energy_meV_per_magnetic_atom": 0}]}, "structure": {"cell": {"a": 4.212, "b": 8.557, "c": 17.387}, "sites": [["Co", "2a", 0, 0, 0], ["Ac", "4h", 0, 0.2734, 0.5], ["Ac", "4i", 0, 0, 0.1721], ["Cl", "2d", 0.5, 0, 0.5], ["Cl", "8l", 0, 0.2313, 0.3256]], "relaxed_in": "r²SCAN+rVV10", "starting_structure": "a guess, made by putting other elements into a known structure and scaling its cell"}, "ground_state": {"method": "r²SCAN+rVV10", "program": "dft", "energy_above_hull_meV_per_atom": 84}, "notes_on_the_results": {"notes": ["The values with spin–orbit coupling rest on a further run, with no atom moved and the spins started along c. All the others leave it out. A first run with the coupling lost most or all of the spin moments, or their order, so the values with it are from a repeat, which started from larger moments and ended lower in energy.", "By their coarse meshes of k-points, the list's energies can be several meV off.", "The crystal's relaxation began in space group C2/m with 10 atoms in the primitive cell, and ended within 0.03 Å of the higher symmetry of space group Immm.", "Spins are opposed in all of the Co–Co pairs at 4.21 Å. The spins form alternating (110) layers, 3.8 Å apart.", "This is the lowest state found from 20 collinear starts. The list's distances and energies, per Co, are from rougher runs with fewer k-points, on one structure close to the final one. With the two compared states relaxed and with the full k-points, this state lies 27 meV per Co below the state whose large Co spins are parallel."]}}